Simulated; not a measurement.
{"formula": "Y2CuAg", "space_group": "P4/mmm", "property": "relaxed structure and formation energy", "method": {"name": "r²SCAN", "program": "dft", "known_error": "On alloys and other crystals with few anions or none in our tests, it missed measured formation enthalpies by 0.05 eV per atom and volumes by 1.5% on average. Its competing phases and elements may have used any of our builds. Put on one zero, their energies agreed within 0.13 meV per atom in nine of ten, but about one magnetic run in fifty ended in another state."}, "notes": ["A learned potential took the relaxation's first steps, and DFT finished it. No distortion of lower symmetry was looked for, except any that an order of spins or orbitals brings, so the crystal may be unstable against one.", "The hull is built from a list of measured and predicted phases of these elements, in the same method. Most of those were relaxed by a learned potential and then loosely by DFT, which in a few left the potential's cell as it was.", "In our tests the cohesive energies of 22 transition metals missed by 0.4 eV per atom on average, and a compound carries its elements' errors in proportion.", "The states at the Fermi level are averaged over about 0.1 eV.", "The formation energy is relative to hcp Y (ferromagnetic in r²SCAN, unlike the real metal; the moments lower that metal by about 40 meV per Y atom), fcc Cu and fcc Ag.", "Our list of phases has no other structure of this formula, so none was compared."], "structure": {"cell": {"a": 3.531, "c": 7.147}, "sites": [["Y", "2g", 0, 0, 0.2363], ["Cu", "1c", 0.5, 0.5, 0], ["Ag", "1d", 0.5, 0.5, 0.5]], "relaxed_in": "r²SCAN", "before_relaxation": {"source": "a calculated one from the Alexandria database", "space_group": "P4/mmm", "cell": {"a": 3.56, "c": 7.164}, "sites": [["Y", "2g", 0, 0, 0.2367], ["Cu", "1c", 0.5, 0.5, 0], ["Ag", "1d", 0.5, 0.5, 0.5]]}}, "values": {"formation_energy_eV_per_atom": -0.271, "energy_above_hull_meV_per_atom": 12, "cohesive_energy_eV_per_atom": 4.02, "band_gap_eV": 0.0, "states_at_fermi_level_per_eV_per_atom": 0.55, "unenhanced_sommerfeld_coefficient_mJ_per_K2_per_mol_of_atoms": 1.3, "density_g_per_cm3": 6.51, "volume_Å3_per_atom": 22.27, "magnetic_order": "none", "dimensions_of_bonding": 3, "is_polar": false, "nearest_neighbours_Å": {"Y–Cu": 3.01, "Y–Ag": 3.13}, "neighbours": {"Y": "4 Cu at 3.01 Å, 4 Ag at 3.13 Å and 5 Y (1 at 3.38 and 4 at 3.53 Å)", "Cu": "8 Y at 3.01 Å, 4 Cu at 3.53 Å and 2 Ag at 3.57 Å", "Ag": "8 Y at 3.13 Å, 4 Ag at 3.53 Å and 2 Cu at 3.57 Å"}, "lowest_mixture_of_other_formulas": [{"formula": "YAg", "space_group": "Pm-3m", "share_of_atoms": 0.5, "formation_energy_eV_per_atom": -0.323, "structure_is_from": "the Materials Project"}, {"formula": "YCu", "space_group": "Pnma", "share_of_atoms": 0.5, "formation_energy_eV_per_atom": -0.242, "structure_is_from": "the Materials Project"}], "energy_above_that_mixture_meV_per_atom": 12}, "notes_on_the_results": {"notes": ["The relaxed crystal is itself among the listed phases, one built by analogy with a form of Tb₂CuAg.", "No lower state came from starting with parallel or opposed spins."]}, "run_times": {"relaxation_and_ground_state": ["The learned potential PET-MAD, first guess at the structure, which DFT may not use (4 atoms): 12 s on 4 vCPUs (AMD EPYC).", "r²SCAN single point, 12 runs: from 5 s (4 atoms, 100 k-points, spin-polarised) to 15 s (8 atoms, 200 k-points, spin-polarised, light settings) on 4 vCPUs (AMD EPYC), summing to 1.8 min.", "r²SCAN relaxation (4 atoms, 432 k-points, 4 steps): 7 s on 4 vCPUs (AMD EPYC).", "r²SCAN relaxation (4 atoms, 2,366 k-points, 4 steps): 10 s on 16 vCPUs (AMD EPYC).", "r²SCAN single point with band energies (4 atoms, 486 k-points, bands at 242 k-points): 13 s on 4 vCPUs (AMD EPYC).", "Together these used 12 vCPU-minutes."]}}